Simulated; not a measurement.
{"formula": "Sc8NiSn2", "space_group": "C2/m", "property": "magnetic ordering temperature, exchange couplings and magnons", "method": {"name": "r²SCAN linear response, with a classical Monte Carlo", "program": "The DFT code and UppASD 6.0.2"}, "notes": ["The spins are turned slightly, with all the electrons free to relax, and the energy is mapped on E = −Σ J e·e over pairs of unit vectors, so a positive J favours parallel spins.", "The model leaves out anisotropy, which can hold a collinear order against a small gain.", "The Curie–Weiss temperature is much rougher than an ordering temperature, and can have the wrong sign where couplings compete.", "A coupling's neighbours are the number of such pairs that an atom of its first site has, on average.", "An element's sites are numbered as they come in the structure.", "The values leave out spin–orbit coupling."], "caution": "Some of these results are doubtful; see the notes after them.", "values": {"curie_temperature_K": null, "mean_field_temperature_K": null, "curie_weiss_temperature_K": 78, "model_keeps_the_order": false, "magnon_bandwidth_meV": null, "mean_spins_with_what_they_induce_μB": {"Sc2": 0.4, "Sc3": 0.55}, "chief_couplings": [{"pair": "Sc2–Sc3", "distance_Å": 3.15, "neighbours": 2, "J_meV": 3.8}, {"pair": "Sc2–Sc3", "distance_Å": 3.48, "neighbours": 1, "J_meV": 10.0}, {"pair": "Sc2–Sc3", "distance_Å": 9.31, "neighbours": 2, "J_meV": -0.7}, {"pair": "Sc3–Sc3", "distance_Å": 3.43, "neighbours": 2, "J_meV": 5.8}, {"pair": "Sc3–Sc3", "distance_Å": 4.94, "neighbours": 2, "J_meV": -3.9}, {"pair": "Sc2–Sc2", "distance_Å": 4.39, "neighbours": 2, "J_meV": -0.7}, {"pair": "Sc2–Sc2", "distance_Å": 6.21, "neighbours": 2, "J_meV": 1.5}, {"pair": "Sc2–Sc2", "distance_Å": 8.36, "neighbours": 2, "J_meV": -1.2}]}, "structure": {"cell": {"a": 16.947, "b": 4.941, "c": 6.211, "beta": 110.36}, "sites": [["Sc", "4i", 0.0882, 0, 0.746], ["Sc", "4i", 0.1402, 0, 0.3175], ["Sc", "4i", 0.2879, 0, 0.8708], ["Sc", "4i", 0.4902, 0, 0.7584], ["Ni", "2a", 0, 0, 0], ["Sn", "4i", 0.3272, 0, 0.3732]], "relaxed_in": "r²SCAN", "starting_structure": "a calculated one from the Alexandria database"}, "ground_state": {"method": "r²SCAN", "program": "dft", "energy_above_hull_meV_per_atom": 102, "magnetic_order": "ferromagnetic", "kind_of_order_is_decided_in_this_method": false}, "notes_on_the_results": {"notes": ["In this calculation it is a metal. The moment on Sc1 (0.17 μB) counts as induced, and not as a spin. Induced moments are by Hirshfeld's partitioning.", "All of one atom's couplings add up to: Sc2 +19.4, Sc3 +21.9 meV. The model fades them out between 12 and 24 Å, and each sum is of the faded ones, though the chief couplings are given whole.", "Cooled in UppASD, the model ends in a spiral with a period of about 14 Å, 0.75 meV per spin below this order. That gain is 6.8% of the cooled state's energy. In that state the Sc2–Sc3 pairs at 3.15 Å that are parallel in this order have a mean cosine of +0.44, and the Sc3–Sc3 pairs at 4.94 Å that are parallel in this order have a mean cosine of −0.60.", "In a classical Monte Carlo (UppASD) the cooled state orders at 43 K, against 86 K in mean field. Since that state isn't the collinear order that was calculated, neither of its temperatures is given as a value. Couplings from small turns may not hold so far from the calculated order, so they suggest only that turning some spins would lower it. Moments this small change their size as they turn, which the model leaves out, so the temperatures may be wrong by a factor of two or more.", "The response is on a k-mesh of 384 points, with a smearing of 0.1 eV.", "A metal's distant couplings converge slowly. In our test on 142 metals of up to 16 atoms, by the force theorem, a k-mesh 1.5 times as fine, with the couplings faded out by 36 Å, changed the mean-field temperature by a median 1%. It changed those stiffnesses and magnon speeds that we would give as values by a median 3%, and one in ten by over 14%, and it reversed the order's stability against small turns in 9 of the metals.", "The remaining notes are on the crystal's structure and ground state.", "The magnetic order is undecided, since the lowest states are too close to rank with confidence. DFT often gives a metal weak moments that the real one lacks, so this one's may not be real."]}, "run_times": {"this_property": ["r²SCAN single point (11 atoms, 72 k-points, spin-polarised, light settings): 16 s on 4 vCPUs (AMD EPYC).", "r²SCAN single point with exchange couplings (11 atoms, 384 k-points, spin-polarised): 39 min on 16 vCPUs (Intel Xeon).", "UppASD, classical Heisenberg Monte Carlo temperature scan with the model's ground state (4 spins and 1,878 couplings per cell, supercells of some thousands of spins): 13 min on 2 vCPUs (AMD EPYC).", "Together these used 11 vCPU-hours."]}}